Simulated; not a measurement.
{"material": "amorphous SiO₂/largely crystalline HfO₂ with an oxide layer of Nd, at 3.6×10¹⁴ cations/cm²", "family": "thinner and thicker dipole layers between amorphous silica and largely crystalline hafnia", "design": {"dopant": "Nd", "codopant": null, "share": 50, "cations": 4}, "added_cations_1e14_per_cm2": {"Nd": 3.63}, "method": "Learned potentials made this structure. NEP89 quenched the two films, and PET-MAD relaxed them, and then, with every mass set to 25 u, melted the middle of the stack at 5000 K, held it at 3200 K for 4.5 ps, cooled it to 1400 K in 9 ps and then to 100 K, and relaxed it. r²SCAN in our DFT code at 500 eV (PAW, Γ point, dipole correction) then relaxed it for up to 12 steps, towards 0.12 eV/Å. Atoms tagged 0 stayed where the potentials put them, and those tagged 2 moved as one body. The undoped stacks' and crystalline oxides' values were calculated beforehand in our DFT code, with the same PAW files. A threshold shift is the vacuum step of a blank, which is the same stack with a layer of HfO₂, less this stack's. The learned potential is poor for open 4f shells, so it melted La in place of Nd, and only the DFT relaxation tells the two apart. There Nd is trivalent, with its 4f electrons held in the core, so their levels are left out of the gap. The blank's layer has as many cations as this one. What HSE06 adds to the blank is taken from a blank with eight. No cell was tested for whether bonds still join the silica to the hafnia.", "check_against_measurements": "At this dose the method failed its check. With La, Al and Y, mean shifts from the blank were 0.165 V off, where predicting no shift gives 0.166, though the three came out in the measured order. From the stack with no layer, which wasn't the check's zero, they were 0.05 V off. The measured values were interpolated or scaled from other doses, and the other elements and quantities are unchecked at this one. No measured shift was compared for Nd.", "limits": "There is no silicon channel, gate metal or fixed charge, and the layer was put at the interface by hand. The potentials have no explicit long-range electrostatics. PET-MAD's energies favour large dipoles more than r²SCAN's do, so it probably exaggerates differences between layers. The slab's free faces can set its gap. The melt's height is fixed by an assumed volume for each oxide, which the added thickness mostly repeats.", "note": "This is one small glass. Its step scatters from glass to glass by 0.6 to 1.2 V, depending on the layer, so only the mean of many is a prediction. A state's shares are as our DFT code divides it among the atoms, and another division would give other shares.", "caution": "Some of these results are doubtful; see the notes after them.", "zero_of_the_shifts": "The blank only adds HfO₂ to HfO₂, which should shift nothing, yet its vacuum step lies 0.21 ± 0.05 V from that of the stack with no layer, for an unknown cause. So the zero of these shifts is unsure by about that much, and those from the blank were mostly more negative than the measured ones.", "threshold_shift_of_all_cells_V": {"mean": -0.3, "standard_error": 0.073, "cells": 127, "mean_from_the_stack_with_no_layer": -0.086}, "r2SCAN": {"vacuum_step_hafnia_less_silica_eV": -1.518, "slab_gap_eV": 4.158, "highest_filled_state_shares": {"O": 0.94, "Si": 0.0, "Hf": 0.06, "Nd": 0.0}, "lowest_empty_state_shares": {"O": 0.4, "Si": 0.0, "Hf": 0.6, "Nd": 0.0}, "threshold_shift_V": 0.121, "largest_force_left_eV_per_angstrom": 0.109, "dopants": {"Nd": {"effective_coordination_number": 5.27, "oxygen_bond_angstrom": 2.399, "share_of_its_oxygens_on_Si": 0.65, "share_of_its_oxygens_on_Hf": 0.5}}, "Si_O_Si_bridges": 41, "oxygens_on_one_Si": 14, "O_O_bonds": 0}, "structure_from_the_learned_potentials": {"cell_angstrom": [10.5, 10.5, 28.0], "elements": "O Si Si Si O O O Si O O O Si Si O Si O Si Si Si O Si O O Si O O O Si Si O O O O O Si O O Si O O Si O O O O Si O O Si O O O O Si O Si O O O Si Si O O Si O O O O O O O O O O O O O O O Hf O O O Hf O O O Hf O O Hf O Hf O O O O Hf O O O Hf O O Hf O O Hf Hf Hf O O O Hf O Hf O O O O O Hf Hf Hf Hf O O O Hf Hf O O Hf O O O Hf Hf Hf O Hf O O O Nd O Nd O Nd O Nd O O O", "tags": "0011110000011011100100011010011000111010011111001101010011111000110111101221211111121212122121112112222112212112212122121212211112221222112122211111111111", "positions_angstrom": [[3.377, 3.662, 6.039], [4.443, 4.417, 7.023], [7.167, 6.575, 9.204], [3.735, 1.26, 15.707], [6.423, 5.43, 12.988], [1.796, 5.236, 11.435], [4.053, 10.207, 8.488], [3.452, 9.07, 7.485], [10.32, 10.194, 5.853], [0.429, 7.787, 7.136], [9.6, 4.135, 7.351], [5.983, 9.365, 12.185], [5.118, 0.21, 9.639], [0.727, 4.237, 5.395], [6.743, 1.949, 15.417], [2.239, 10.136, 11.313], [1.241, 0.962, 14.013], [1.226, 7.245, 8.484], [0.24, 4.218, 8.469], [3.086, 4.447, 13.593], [5.361, 7.169, 6.967], [0.87, 9.965, 8.308], [9.397, 2.346, 5.362], [9.682, 7.499, 10.728], [0.46, 1.32, 10.252], [4.699, 8.564, 6.581], [8.155, 1.785, 11.018], [9.644, 3.925, 5.764], [10.428, 0.563, 8.983], [0.523, 10.034, 13.833], [9.154, 10.251, 9.618], [4.219, 6.012, 6.9], [7.773, 5.666, 7.995], [6.551, 6.678, 5.975], [1.813, 1.151, 11.104], [4.223, 3.942, 11.171], [10.417, 3.862, 10.012], [0.819, 9.331, 6.808], [5.205, 1.564, 15.1], [2.749, 7.837, 8.323], [1.814, 3.294, 6.242], [9.73, 5.97, 11.255], [1.381, 1.746, 12.562], [5.54, 9.419, 13.739], [7.847, 0.788, 15.096], [3.284, 4.905, 12.088], [6.019, 4.172, 6.63], [0.948, 5.666, 8.581], [7.872, 0.312, 10.442], [6.69, 10.444, 9.366], [9.992, 1.498, 7.729], [9.846, 8.366, 12.068], [1.41, 1.772, 5.832], [4.047, 3.011, 9.861], [2.364, 9.515, 6.357], [7.235, 5.285, 6.485], [0.344, 2.018, 14.836], [5.129, 1.835, 9.687], [0.577, 7.79, 9.891], [0.223, 4.721, 11.384], [5.797, 6.267, 11.782], [4.112, 3.984, 8.548], [5.928, 7.349, 8.495], [10.37, 1.303, 6.148], [8.347, 7.534, 9.787], [10.333, 4.006, 12.776], [1.483, 3.366, 7.84], [7.448, 10.054, 11.892], [4.907, 10.012, 11.124], [6.457, 5.721, 10.391], [2.729, 2.166, 10.244], [8.346, 4.826, 5.369], [1.421, 8.964, 17.892], [3.42, 5.408, 20.821], [10.418, 0.158, 20.818], [6.936, 2.039, 17.051], [6.918, 7.936, 20.63], [2.534, 5.791, 16.462], [0.713, 7.202, 14.497], [3.483, 6.043, 18.259], [4.567, 4.246, 18.364], [1.608, 3.714, 18.619], [3.893, 10.496, 16.742], [10.42, 3.934, 22.206], [5.419, 6.831, 15.376], [8.668, 2.641, 22.578], [9.175, 1.36, 18.508], [1.669, 1.271, 21.1], [8.302, 6.239, 15.325], [5.168, 7.893, 22.586], [3.42, 3.933, 22.203], [10.35, 6.951, 17.034], [5.171, 1.27, 21.1], [3.103, 2.551, 16.43], [1.804, 6.556, 19.071], [8.533, 6.832, 18.852], [3.418, 2.682, 20.617], [8.181, 0.143, 17.177], [5.144, 1.825, 18.998], [1.673, 5.081, 22.637], [3.419, 0.155, 20.814], [8.669, 6.526, 21.118], [1.668, 2.64, 22.571], [7.158, 3.265, 14.582], [1.768, 7.61, 16.216], [8.669, 10.337, 22.634], [10.42, 5.41, 20.825], [6.485, 8.295, 18.63], [10.418, 9.19, 22.213], [3.242, 9.717, 18.573], [5.315, 6.672, 19.019], [5.169, 2.64, 22.572], [10.412, 2.686, 20.619], [8.781, 5.541, 17.258], [5.17, 5.08, 22.636], [10.046, 8.343, 18.432], [10.41, 7.937, 20.631], [8.666, 7.894, 22.592], [6.848, 4.779, 16.982], [6.918, 2.684, 20.618], [2.996, 8.444, 14.802], [8.668, 1.274, 21.103], [6.456, 3.383, 18.536], [5.171, 6.522, 21.114], [6.92, 3.933, 22.206], [8.288, 9.386, 18.787], [5.137, 9.546, 19.155], [9.598, 9.454, 16.56], [4.868, 8.682, 15.511], [3.419, 9.189, 22.209], [6.921, 5.409, 20.822], [1.67, 10.336, 22.631], [10.197, 3.068, 18.521], [5.168, 10.336, 22.632], [1.666, 7.894, 22.584], [8.671, 5.082, 22.638], [6.61, 5.332, 14.961], [3.244, 2.648, 18.481], [6.919, 9.188, 22.212], [2.776, 0.797, 14.509], [1.669, 6.523, 21.114], [6.92, 0.156, 20.818], [3.417, 7.934, 20.629], [8.495, 4.077, 18.83], [8.948, 2.203, 13.056], [2.118, 0.968, 18.92], [1.897, 8.354, 12.592], [10.065, 4.089, 16.763], [1.335, 4.211, 15.02], [6.24, 7.812, 11.841], [9.262, 8.386, 14.384], [6.595, 9.195, 16.751], [4.136, 6.324, 11.928], [3.717, 7.965, 17.352]]}, "structure_after_r2SCAN": {"cell_angstrom": [10.5, 10.5, 28.0], "elements": "O Si Si Si O O O Si O O O Si Si O Si O Si Si Si O Si O O Si O O O Si Si O O O O O Si O O Si O O Si O O O O Si O O Si O O O O Si O Si O O O Si Si O O Si O O O O O O O O O O O O O O O Hf O O O Hf O O O Hf O O Hf O Hf O O O O Hf O O O Hf O O Hf O O Hf Hf Hf O O O Hf O Hf O O O O O Hf Hf Hf Hf O O O Hf Hf O O Hf O O O Hf Hf Hf O Hf O O O Nd O Nd O Nd O Nd O O O", "tags": "0011110000011011100100011010011000111010011111001101010011111000110111101221211111121212122121112112222112212112212122121212211112221222112122211111111111", "positions_angstrom": [[3.377, 3.662, 6.039], [4.443, 4.417, 7.023], [7.205, 6.614, 9.171], [3.92, 1.41, 15.319], [6.217, 5.387, 12.856], [1.839, 5.434, 11.319], [4.053, 10.207, 8.488], [3.452, 9.07, 7.485], [10.32, 10.194, 5.853], [0.429, 7.787, 7.136], [9.6, 4.135, 7.351], [6.095, 9.401, 12.079], [5.109, 0.231, 9.61], [0.727, 4.237, 5.395], [6.909, 2.104, 15.058], [2.348, 10.305, 11.245], [1.305, 0.929, 14.01], [1.226, 7.245, 8.484], [0.24, 4.218, 8.469], [3.183, 4.615, 13.442], [5.361, 7.169, 6.967], [0.87, 9.965, 8.308], [9.397, 2.346, 5.362], [9.695, 7.589, 10.702], [0.507, 1.408, 10.15], [4.699, 8.564, 6.581], [8.194, 1.913, 10.889], [9.644, 3.925, 5.764], [10.428, 0.563, 8.983], [0.79, 9.916, 13.917], [9.155, 10.278, 9.601], [4.219, 6.012, 6.9], [7.773, 5.666, 7.995], [6.551, 6.678, 5.975], [1.778, 1.267, 11.11], [4.332, 4.179, 11.08], [10.423, 3.94, 10.038], [0.819, 9.331, 6.808], [5.372, 1.766, 14.706], [2.749, 7.837, 8.323], [1.814, 3.294, 6.242], [9.743, 6.074, 11.281], [1.055, 1.656, 12.538], [5.662, 9.6, 13.606], [8.016, 0.953, 14.734], [3.333, 5.111, 11.957], [6.019, 4.172, 6.63], [0.948, 5.666, 8.581], [7.874, 0.448, 10.338], [6.688, 10.635, 9.253], [9.992, 1.498, 7.729], [9.897, 8.524, 11.987], [1.41, 1.772, 5.832], [4.014, 3.113, 9.919], [2.364, 9.515, 6.357], [7.235, 5.285, 6.485], [0.527, 1.98, 14.943], [4.96, 1.829, 9.803], [0.614, 7.823, 9.886], [0.29, 4.858, 11.361], [5.789, 6.359, 11.681], [4.112, 3.984, 8.548], [5.928, 7.349, 8.495], [10.37, 1.303, 6.148], [8.388, 7.59, 9.722], [10.513, 4.126, 12.77], [1.483, 3.366, 7.84], [7.492, 10.152, 11.742], [4.971, 9.882, 11.004], [6.51, 5.771, 10.354], [2.642, 2.491, 10.506], [8.346, 4.826, 5.369], [1.542, 9.135, 17.526], [3.546, 5.594, 20.438], [10.545, 0.342, 20.435], [7.055, 2.187, 16.692], [7.045, 8.121, 20.248], [2.657, 5.881, 16.16], [0.903, 7.146, 14.168], [3.601, 6.175, 17.937], [4.711, 4.386, 18.029], [1.752, 3.867, 18.214], [4.043, 10.652, 16.372], [10.546, 4.12, 21.824], [5.566, 6.972, 15.244], [8.794, 2.826, 22.196], [9.209, 1.552, 18.246], [1.795, 1.456, 20.718], [8.375, 6.375, 15.004], [5.294, 8.078, 22.204], [3.546, 4.118, 21.821], [10.406, 7.196, 16.589], [5.297, 1.455, 20.718], [3.295, 2.707, 16.052], [1.897, 6.732, 18.692], [8.674, 7.014, 18.496], [3.544, 2.867, 20.235], [8.275, 0.314, 16.86], [5.27, 1.958, 18.625], [1.799, 5.266, 22.255], [3.545, 0.34, 20.432], [8.795, 6.712, 20.735], [1.795, 2.826, 22.189], [7.399, 3.429, 14.29], [1.904, 7.689, 15.863], [8.796, 10.522, 22.252], [10.546, 5.596, 20.443], [6.639, 8.447, 18.266], [10.544, 9.375, 21.831], [3.357, 9.866, 18.225], [5.442, 6.836, 18.651], [5.295, 2.824, 22.19], [10.538, 2.871, 20.237], [8.915, 5.705, 16.93], [5.296, 5.265, 22.254], [10.174, 8.548, 18.058], [10.536, 8.122, 20.249], [8.793, 8.079, 22.21], [6.99, 4.906, 16.708], [7.044, 2.869, 20.236], [3.153, 8.494, 14.459], [8.795, 1.459, 20.721], [6.602, 3.518, 18.198], [5.298, 6.707, 20.732], [7.047, 4.118, 21.823], [8.414, 9.568, 18.469], [5.256, 9.672, 18.763], [9.714, 9.671, 16.27], [4.962, 8.811, 15.285], [3.546, 9.374, 21.827], [7.047, 5.594, 20.44], [1.797, 10.521, 22.249], [10.326, 3.208, 18.145], [5.294, 10.521, 22.25], [1.793, 8.079, 22.202], [8.797, 5.267, 22.256], [6.683, 5.45, 14.745], [3.387, 2.797, 18.1], [7.046, 9.373, 21.83], [2.932, 0.978, 14.135], [1.796, 6.708, 20.732], [7.046, 0.341, 20.435], [3.543, 8.119, 20.247], [8.67, 4.258, 18.501], [9.106, 2.311, 12.873], [2.241, 1.136, 18.547], [1.984, 8.399, 12.384], [10.195, 4.288, 16.423], [1.511, 4.202, 14.855], [6.422, 7.83, 11.886], [9.477, 8.368, 14.278], [6.745, 9.377, 16.424], [4.128, 6.572, 11.756], [3.79, 8.104, 17.033]]}, "notes_on_the_results": {"known_limit": "Where our DFT code holds a lanthanide's 4f shell in the core, it uses pslibrary's PAW files with an added f projector. That projector was set by agreement with VASP, so a repeat in VASP isn't wholly independent. "}, "run_times": ["melt and quench of 2 cells with the learned potential PET-MAD, 64 runs (154 atoms): 2,499 to 5,071 s each on 4 vCPUs (AMD EPYC, Intel Xeon).", "r²SCAN relaxation in our DFT code, 127 runs (154 atoms): 107 to 627 s each on 16 vCPUs (AMD EPYC, Intel Xeon).", "HSE06 single point in our DFT code, 4 runs (154 atoms): 523 to 857 s each on 16 vCPUs (AMD EPYC, Intel Xeon)."]}